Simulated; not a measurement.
{"formula": "Ba2V3F12", "space_group": "P-1", "property": "dielectric response", "method": {"name": "PBEsol+U (U = 2.4 eV on V) perturbation theory, at 0 K, in its magnetic order", "program": "dft", "known_error": "In our tests of PBEsol on magnetic insulators, nearly all with a U, the electronic permittivity was typically 17% above the measured one (17 crystals, whose mean errors ran from 5 to 40%), and the static one typically 15% off, mostly too high, and at worst by about 43% (19, many measured at room temperature)."}, "notes": ["The remaining notes are on the crystal's structure and ground state.", "In our tests on five chlorides and bromides, the gap in r²SCAN with a U was up to 1.5 eV too narrow. We have tested no fluoride, whose gap may be several eV too narrow.", "r²SCAN+U can choose the wrong magnetic order, or give one to a crystal that really has none."], "caution": "Some of these results are doubtful; see the notes after them.", "values": {"static_permittivity": null, "electronic_permittivity": null, "ionic_permittivity": null, "refractive_index": null, "principal_refractive_indices": null, "birefringence": null, "reflectance_below_the_gap": null, "electronic_polarisability_Å3_per_formula_unit": null, "static_permittivity_tensor": null, "electronic_permittivity_tensor": null, "born_charges_e": null, "infrared_active_frequencies_cm-1": null, "permittivity_that_each_adds": null, "other_optical_frequencies_cm-1": null, "highest_polar_longitudinal_frequency_cm-1": null}, "structure": {"cell": {"a": 5.351, "b": 6.964, "c": 7.545, "alpha": 63.71, "beta": 69.87, "gamma": 73.81}, "sites": [["Ba", "2i", 0.2088, 0.2938, 0.2597], ["V", "1a", 0, 0, 0], ["V", "2i", 0.441, 0.7218, 0.3348], ["F", "2i", 0.0252, 0.7162, 0.012], ["F", "2i", 0.0943, 0.8849, 0.2576], ["F", "2i", 0.2502, 0.4643, 0.5417], ["F", "2i", 0.3051, 0.8495, 0.5419], ["F", "2i", 0.3869, 0.0118, 0.8483], ["F", "2i", 0.4774, 0.4125, 0.862]], "relaxed_in": "r²SCAN+U (U = 1 eV on V)", "starting_structure": "a guess, made by putting other elements into another crystal's structure, and relaxing or resizing it with learned potentials"}, "ground_state": {"method": "r²SCAN+U", "program": "dft", "energy_above_hull_meV_per_atom": 10, "magnetic_order": "ferromagnetic", "kind_of_order_is_decided_in_this_method": false}, "notes_on_the_results": {"notes": ["In r²SCAN+U the gap is under 0.3 eV, so the crystal was relaxed again in PBEsol+U, with a U of 2.4 eV on V. These results are for that crystal, and the structure that is given is the one from which it began. The new cell is 0.4% smaller, and its gap on the k-mesh is 0.13 eV.", "The numbers that follow are only as calculated, and are too unsure to count as results. In PBEsol+U the least direct gap is only 0.13 eV, under our limit of 0.3 eV, below which the response to a field may not be converged.", "Electronic permittivity ε∞, with the ions held: principal values of 2.82, 3.33 and 13.91, with a mean of 6.69. Well below the gap and above the vibrations, the mean gives a refractive index of 2.586, and the birefringence is 2.050. The least direct gap is only 0.13 eV in PBEsol+U, whose gaps are usually too narrow, so the electronic permittivity and the figures that grow with it may be too large. In our tests r²SCAN's ε∞ was 7% above measurement in GaAs, but 29% in Cu₂O, whose band edge has d states.", "Born charges in e, as means over directions, with their range over an element's sites: Ba +2.86, V +2.14 to +4.18, F −1.59 to −0.15.", "Static permittivity, with the ions free and the cell held: principal values of 9.05, 10.5 and 85.4, with a mean of 35.0. Of the 28.3 that the ions add to the mean permittivity, 14.4 comes from the vibration at 65 cm⁻¹ (kinetic energy 50% Ba, 35% F and 15% V) and 6.74 from that at 133 cm⁻¹ (89% F). The polar vibrations' mean frequency, weighted by what each adds and taken over inverse squares, is 83 cm⁻¹.", "Optical vibrations at Γ, without the longitudinal shift, run from 65 to 505 cm⁻¹, and number 48. The lowest optical vibration's kinetic energy is 50% Ba, 35% F and 15% V, and the highest one's 59% F and 41% V. With the field that a long polar wave brings, the highest frequency in any direction is 588 cm⁻¹.", "The remaining notes are on the crystal's structure and ground state.", "The magnetic order is undecided, since the lowest states are too close to rank with confidence."]}, "run_times": {"this_property": ["PBEsol+U single point, 4 runs (17 atoms, spin-polarised): from 14 s (36 k-points, light settings) to 37 s (45 k-points) on 4 vCPUs (Intel Xeon), summing to 88 s.", "PBEsol+U single point, 2 runs (17 atoms, spin-polarised): 26 s (175 k-points) and 34 s (256 k-points) on 16 vCPUs (Intel Xeon).", "PBEsol+U search for the lowest filling of the orbitals, 2 runs (17 atoms, 12 k-points, spin-polarised, light settings): 13 to 77 s each on 4 vCPUs (Intel Xeon).", "PBEsol+U relaxation (17 atoms, 96 k-points, spin-polarised, 7 steps): 35 s on 16 vCPUs (Intel Xeon).", "PBEsol+U single point with band energies, 2 runs (17 atoms, 175 k-points, spin-polarised): 29 s (bands at 55 k-points) and 37 s (bands at 297 k-points) on 16 vCPUs (Intel Xeon).", "PBEsol+U DFPT Γ-point phonons, permittivity and Born charges with their ground state (17 atoms, 175 k-points, 640-point k-mesh for the field's response in a reduced basis, spin-polarised): 78 min on 32 vCPUs (Intel Xeon).", "Together these used 43 vCPU-hours."]}}